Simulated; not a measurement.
{"formula": "CsGdZnTe3", "space_group": "Cmcm", "property": "relaxed structure and ground state", "method": {"name": "vdW-DF2", "program": "VASP 6.6.1", "in_general": "The crystal is relaxed with density functional theory in VASP, a plane-wave PAW code, using vdW-DF2, a nonlocal van der Waals functional, with spin. DFT starts from a learned potential's guess (PET-MAD or PET-OMat) where that lies near the starting structure, and from the starting structure too where the guess goes far. A few collinear magnetic orders are tried wherever a moment survives, and the relaxation keeps the starting symmetry unless such an order lowers it. All this is at 0 K, for perfectly ordered crystals, without zero-point energy, spin–orbit coupling or a Hubbard U. VASP gives the energies, forces and stresses, and our own optimiser moves the atoms and the cell, with the stress corrected for the finite cutoff.", "caveats": ["Spin–orbit coupling, which is left out, may narrow this gap. In our tests on 257 tellurides, pooled over methods from PBE and r²SCAN to hybrids and G₀W₀, it took 0.2 eV off the gap in the median, and up to 0.6."]}, "values": {"volume_Å3_per_atom": 40.33, "density_g_per_cm3": 5.07, "formation_energy_eV_per_atom": -1.183, "band_gap_eV": 0.71, "least_direct_gap_eV": 0.71, "magnetic_order": "antiferromagnetic", "net_spin_moment_μB_per_formula_unit": 0.0, "largest_atomic_spin_moment_μB": 6.88}, "structure": {"cell": {"a": 4.622, "b": 17.194, "c": 12.179}, "sites": [["Cs", "4c", 0, 0.2567, 0.25], ["Gd", "4a", 0, 0, 0], ["Zn", "4c", 0, 0.543, 0.25], ["Te", "4c", 0, 0.9422, 0.25], ["Te", "8f", 0, 0.3765, 0.5576]], "relaxed_in": "vdW-DF2", "starting_structure": "a measured one from the Crystallography Open Database", "before_relaxation": {"space_group": "Cmcm", "cell": {"a": 4.416, "b": 16.715, "c": 11.699}, "sites": [["Cs", "4c", 0, 0.2562, 0.25], ["Gd", "4a", 0, 0, 0], ["Zn", "4c", 0, 0.54, 0.25], ["Te", "4c", 0, 0.9411, 0.25], ["Te", "8f", 0, 0.3762, 0.5584]]}}, "measured": ["Measured at 153 K: a = 4.416 Å, b = 16.715 Å and c = 11.699 Å (Yao et al., Inorganic Chemistry, 2004; COD 4312032). The relaxed volume is 12.1% larger. In the measured cell, the relaxed fractional coordinates put every atom within 0.05 Å of its measured place."], "notes_on_the_results": {"notes": ["Relaxed CsGdZnTe₃: space group Cmcm, 12 atoms in the primitive cell, 40.33 Å³ per atom, 5.07 g/cm³", "Neighbours: Cs has 8 Te (2 at 3.94, 4 at 4.01 and 2 at 4.28 Å). Gd has 6 Te (2 at 3.20 and 4 at 3.22 Å) [GdTe₆ octahedron]. Zn has 4 Te (2 at 2.72 and 2 at 2.89 Å) [ZnTe₄ tetrahedron, angles 106 to 119°]. Te1 has 2 Zn at 2.89 Å (106° apart), 2 Gd at 3.20 Å and 2 Cs at 3.94 Å. Te2 has 1 Zn at 2.72 Å, 2 Gd at 3.22 Å and 3 Cs (2 at 4.01 and 1 at 4.28 Å). The shortest Gd–Zn distance is 3.89 Å.", "Formation energy: −1.183 eV per atom, from bcc Cs (space group Im-3m), hcp Gd (space group P6_3/mmc, antiferromagnetic in vdW-DF2, unlike the real metal), hcp Zn (space group P6_3/mmc) and trigonal Te (space group P3_121).", "Magnetism: antiferromagnetic, with no net moment. Spins are opposed in all of the Gd–Gd pairs at 4.62 Å and in all at 6.09 Å. The spins form alternating (112) layers, 3.6 Å apart. The pairs that Te bridges at over 140° are Gd–Te–Gd at 6.09 Å (144°), all opposed. The moments within atomic spheres, whose radii are about 0.4 of each atom's shortest bond and so grow with it, are Gd ±6.88 μB.", "This is the lowest state found from nine collinear starts. On the structure relaxed from parallel spins, rougher runs with fewer k-points give the states these energies in meV per Gd, by the share of Gd–Gd pairs that are opposed: this order (all at 4.63 Å, all at 6.09 Å and half at 8.90 Å), −7.0; all at 4.63 Å, half at 6.09 Å and half at 8.90 Å, −6.5; all at 4.63 Å, none at 6.09 Å and half at 8.90 Å, −5.0; none at 4.63 Å, all at 6.09 Å and all at 8.90 Å, −2.3; parallel, 0. With each relaxed and with the full k-points, this state lies 6.1 meV per Gd below parallel spins. The list leaves out further states, from −2.1 up.", "Band gap (vdW-DF2): 0.71 eV, direct. That is in the zone of the magnetic cell, which is twice as large as the crystal's primitive cell and folds its bands. Spin–orbit coupling, which is left out, may narrow this gap. In our tests on 257 tellurides, pooled over methods from PBE and r²SCAN to hybrids and G₀W₀, it took 0.2 eV off the gap in the median, and up to 0.6."]}, "run_times": {"this_calculation": ["VASP, vdW-DF2 single point, 6 runs (12 atoms, spin-polarised): from 2.4 min (10 k-points, light settings) to 12 min (80 k-points) on 16 vCPUs, summing to 37 min.", "VASP, vdW-DF2 single point, 7 runs (24 atoms, 12 k-points, spin-polarised, light settings): 9.6 to 35 min each on 32 vCPUs, summing to 1.8 h.", "The learned potential PET-OMat, finite-difference Hessian to precondition DFT's relaxation, 5 runs: from 8 s to 12 s (both of those: 24 atoms) on 4 vCPUs, summing to 48 s.", "VASP, vdW-DF2 relaxation, 3 runs (12 atoms, spin-polarised): from 24 min (24 k-points, 5 steps) to 2.1 h (40 k-points, 3 steps) on 16 vCPUs (AMD EPYC), summing to 2.9 h.", "VASP, vdW-DF2 relaxation, 3 runs (24 atoms, spin-polarised): from 1.9 h (30 k-points, 3 steps) to 2.1 h (12 k-points, 4 steps) on 32 vCPUs (AMD EPYC), summing to 6.0 h.", "VASP, vdW-DF2 single point with band energies (24 atoms, 30 k-points, bands at 108 k-points, spin-polarised): 81 min on 32 vCPUs (AMD EPYC).", "Together these used 349 vCPU-hours."]}}